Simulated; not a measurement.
{"formula": "BaBiIO6", "space_group": "P312", "property": "band gap under pressure", "method": {"name": "r²SCAN, from cells of slightly less and more volume with the shape and atoms relaxed, at 0 K", "program": "dft", "known_error": "In our tests of r²SCAN on nine mostly stiff crystals without moments, the gap's dE/d ln V was on average 1.0 eV from the measured one and its dE/dP 7 meV per GPa, though a soft crystal's error per GPa can be many times that."}, "notes": ["The slopes leave out spin–orbit coupling, which can change them.", "The remaining notes are on the crystal's structure and ground state.", "With spin–orbit coupling a gap in r²SCAN is usually too narrow, so it needn't be nearer the real one than the gap without."], "structure": {"cell": {"a": 5.776, "c": 5.441}, "sites": [["Ba", "1a", 0, 0, 0], ["Bi", "1d", "1/3", "2/3", 0.5], ["I", "1f", "2/3", "1/3", 0.5], ["O", "6l", 0.4042, 0.0593, 0.6995]], "relaxed_in": "r²SCAN", "starting_structure": "a calculated one from the Alexandria database"}, "values": {"gap_slope_with_pressure_meV_per_GPa": 22.6, "gap_slope_with_log_volume_eV": -1.41, "least_direct_gap_slope_with_log_volume_eV": -1.41, "hydrostatic_bulk_modulus_GPa": 62.4}, "ground_state": {"method": "r²SCAN", "program": "dft", "energy_above_hull_meV_per_atom": 32, "band_gap_eV": 3.19, "band_gap_with_spin_orbit_eV": 2.95, "magnetic_order": "none"}, "notes_on_the_results": {"notes": ["With 2% less and more volume (steps of 0.02 in ln V), and the shape and atoms relaxed, the pressure changes by +1.30 and −1.19 GPa, which is a bulk modulus of 62.4 GPa. Each 1% of volume changes a by 0.12% and c by 0.76%.", "The r²SCAN gap changes by +29 meV when squeezed and by −27 meV when stretched, so dE/d ln V is −1.41 eV and dE/dP is 22.6 meV per GPa.", "The gap stays direct, so the least direct gap has nearly the same slope.", "The remaining notes are on the crystal's structure and ground state.", "Without spin–orbit coupling, a wide gap in r²SCAN of an oxide of Bi is typically within about 10% of the measured edge of absorption."]}, "run_times": {"this_property": ["r²SCAN relaxation in a fixed cell, 5 runs (9 atoms, 7×7×7 k-mesh): from 8 s (1 step) to 18 s (4 steps) on 16 vCPUs (Intel Xeon), summing to 65 s.", "r²SCAN single point with band energies, 3 runs (9 atoms, bands at 41 k-points): from 16 s (80 k-points) to 16 s (4×4×4 k-mesh) on 4 vCPUs (Intel Xeon), summing to 48 s.", "Together these used 21 vCPU-minutes."]}}